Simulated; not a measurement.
{"formula": "CuGePS", "space_group": "R3m", "property": "point defect", "of": {"defect": "P vacancy"}, "method": {"name": "HSE06 supercell at one k-point, with the atoms held where r²SCAN left them after a search in PBEsol, and corrected for its size", "program": "VASP 6.6.1, with our DFT code for the band gap and the permittivities, and pydefect 0.10.1 for the correction", "known_error": "Seven anion vacancies' levels were 0.5 eV from measured ones on average; those tests had no host whose gap r²SCAN closes."}, "notes": ["Charges from +3 to −3 were calculated, in a supercell of 48 atoms whose images lie 9.9 Å apart. There, at one mean-value k-point, away from Γ, VASP relaxed twelve defect structures with PBEsol, and then, with r²SCAN, the best at each charge that the defect held. A relaxation stops, often at its first step in the second functional, once it is predicted to gain under 4 meV more in the first or 8 meV in the second, and that gain is counted. One that runs out of steps may have up to 50 meV left. The size correction (after Kumagai and Oba) uses a static permittivity of 11.7 to 13.2 by axis, from our DFT code's perturbation theory with r²SCAN. That functional gives this crystal next to no gap, so the permittivity is a rough one, from a coarse k-mesh that avoids the points of high symmetry.", "The remaining notes are on the crystal's structure and ground state.", "r²SCAN puts Cu's and Ag's filled d levels too high, so such a compound's gap is typically 0.6 to 1.1 eV too narrow, and can close."], "caution": "Some of these results are doubtful; see the notes after them.", "values": {"host_band_gap_eV": 0.64, "stable_charges": null, "transition_levels": [{"charges": "0/-1", "above_valence_band_eV": null, "below_conduction_band_eV": null}, {"charges": "-1/-2", "above_valence_band_eV": null, "below_conduction_band_eV": null}, {"charges": "-2/-3", "above_valence_band_eV": null, "below_conduction_band_eV": null}]}, "structure": {"cell": {"a": 3.747, "c": 18.463}, "sites": [["Cu", "3a", 0, 0, 0], ["Ge", "3a", 0, 0, 0.4928], ["P", "3a", 0, 0, 0.8798], ["S", "3a", 0, 0, 0.3731]], "relaxed_in": "r²SCAN", "starting_structure": "a calculated one, made by putting other elements into a structure from the Materials Project or the Crystallography Open Database and relaxing it with the learned potential PET-OMat"}, "ground_state": {"method": "r²SCAN", "program": "our DFT code", "energy_above_hull_meV_per_atom": 0, "magnetic_order": "none"}, "notes_on_the_results": {"notes": ["VASP then ran HSE06 on two of the defect's structures and on the perfect cell, with the atoms held. Those are the states that were stable in r²SCAN or might become so, and the hybrid hasn't tested any other charge. The valence-band top is the perfect cell's highest level, moved by r²SCAN's step from its k-point to the true top, and the gap of 0.6 eV is HSE06's by our DFT code.", "As the Fermi level rises through the gap, the defect's charge seems to go from 0 to −1, then −2, then −3. (0/−1) isn't settled: at a charge of 0, a further hole may well be held like the one before it, but this method can't show by how much. (−1/−2) isn't settled: at a charge of −1, a further hole may well be held like the one before it, but this method can't show by how much. (−2/−3) isn't settled: at a charge of −2, no state was found that holds its hole, but with a calculated band mass of 0.52 free-electron masses that would be bound too tightly for a hydrogen-like model. It isn't known whether the defect can turn positive.", "Counting from the valence-band top, the study from r²SCAN's energies, in the same gap, has (0/−1) not settled; (−1/−2) not settled; (−2/−3) not settled. Not all of that study's levels are settled.", "At a charge of −3, its nearest Cu (at first 2.22 Å away) moves about 0.5 Å outwards, and its 3 nearest Ge (at first 2.38 Å away) move about 0.4 Å inwards.", "In HSE06 some of the charge is in a band at a charge of −2, so that state is left out.", "These further numbers aren't settled. A state at a charge of −2 isn't counted, since some of the charge is in a band. If it is counted, then by HSE06's own states, at −2 and −3, (−2/−3) lies 0.01 eV inside the conduction band, and the charge is −2 throughout the gap. The energy of so spread a hole depends on the cell. At its one k-point, the perfect crystal's highest filled level lies 0.26 eV below the valence-band top, and the hole gains up to 0.15 eV by exchange with itself.", "With so narrow a gap in r²SCAN the bands are far from parabolic, so the band mass is rough, and so is a shallow level's depth.", "The study in r²SCAN has these doubts, which the hybrid hasn't tested. With the Fermi level at the valence-band top, S on P's site and a distant vacancy of S together cost 1.0 eV less, so there this vacancy may turn into such a pair."]}, "run_times": {"this_property": ["Our DFT code, r²SCAN single point, 2 runs (4 atoms): 5 s (108 k-points) and 19 s (2,916 k-points) on 4 vCPUs (AMD EPYC).", "Our DFT code, HSE06 single point with band energies, 2 runs (4 atoms, 196 k-points): 21 s (bands at 1 k-point) and 25 s (bands at 3 k-points) on 16 vCPUs (AMD EPYC).", "Our DFT code, HSE06 single point (4 atoms, 196 k-points): 13 s on 16 vCPUs (AMD EPYC).", "Our DFT code, r²SCAN single point with band energies (4 atoms, 256 k-points, bands at 4 k-points): 6 s on 4 vCPUs (AMD EPYC).", "Our DFT code, r²SCAN DFPT permittivity and Born charges with their ground state (4 atoms, 108 k-points): 81 s on 4 vCPUs (AMD EPYC).", "Our DFT code, r²SCAN DFPT Γ-point phonons with their ground state (4 atoms, 108 k-points): 3.5 min on 4 vCPUs (AMD EPYC).", "pydefect, finite-size charge corrections, 15 runs: 2 to 4 s each on 4 vCPUs (AMD EPYC), summing to 40 s.", "Its runs, timed or not, include those on the perfect crystal, and the semilocal search for the defect's structures."]}}